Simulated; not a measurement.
{"formula": "CoRh4Zn2Ge", "space_group": "P4/mmm", "property": "relaxed structure and formation energy", "method": {"name": "r²SCAN", "program": "dft", "known_error": "On magnetic metals in our tests, it missed measured formation enthalpies by 0.08 eV per atom and volumes by 2% on average. Its competing phases and elements may have used any of our builds. Put on one zero, their energies agreed within 0.13 meV per atom in nine of ten, but about one magnetic run in fifty ended in another state."}, "notes": ["A learned potential took the relaxation's first steps, and DFT finished it. No distortion of lower symmetry was looked for, except any that an order of spins or orbitals brings, so the crystal may be unstable against one.", "The hull is built from a list of measured and predicted phases of these elements, in the same method. Most of those were relaxed by a learned potential and then loosely by DFT, which in a few left the potential's cell as it was.", "In our tests the cohesive energies of 22 transition metals missed by 0.4 eV per atom on average, and a compound carries its elements' errors in proportion.", "The states at the Fermi level are averaged over about 0.1 eV.", "A label such as Zn1 counts that element's sites, in the structure's order.", "Our list of phases has no other structure of this formula, so none was compared.", "r²SCAN puts the magnetic metals Cr, Fe and Co too low in energy beside many of their compounds, so one that has been made can seem unstable, most of all where that element is among its competing phases. In our tests, the formation energies of CoSb, Co₂P, Zr₂Co, HfCo₂, FeGe, FeSi and Cr₃Si lay about 0.1 to 0.2 eV per atom above measured ones, but those of Pt's alloys with Cr or Fe (CrPt₃, FePt, FePt₃ and Fe₃Pt) lay about as far below.", "r²SCAN can give a metal moments that are too large, or that the real one lacks, and can choose the wrong order."], "values": {"formation_energy_eV_per_atom": -0.39, "energy_above_hull_meV_per_atom": 48, "cohesive_energy_eV_per_atom": 4.55, "band_gap_eV": 0.0, "states_at_fermi_level_per_eV_per_atom": 0.25, "unenhanced_sommerfeld_coefficient_mJ_per_K2_per_mol_of_atoms": 0.59, "density_g_per_cm3": 10.57, "volume_Å3_per_atom": 13.23, "magnetic_order": "ferromagnetic", "kind_of_order_is_decided_in_this_method": true, "net_moment_μB_per_formula_unit": 3.38, "dimensions_of_bonding": 3, "is_polar": false, "nearest_neighbours_Å": {"Rh–Ge": 2.57, "Rh–Zn": 2.57, "Co–Rh": 2.59}, "neighbours": {"Co": "8 Rh at 2.59 Å and 6 Zn (2 at 2.97 and 4 at 2.99 Å)", "Rh": "4 Zn (2 at 2.57 and 2 at 2.59 Å), 2 Ge at 2.57 Å, 2 Co at 2.59 Å and 6 Rh (1 at 2.92, 4 at 2.99 and 1 at 3.02 Å)", "Zn1": "8 Rh at 2.57 Å, 2 Co at 2.97 Å and 4 Ge at 2.99 Å", "Zn2": "8 Rh at 2.59 Å, 2 Ge at 2.97 Å and 4 Co at 2.99 Å", "Ge": "8 Rh at 2.57 Å and 6 Zn (2 at 2.97 and 4 at 2.99 Å)"}, "lowest_mixture_of_other_formulas": [{"formula": "Rh3Zn2Ge", "space_group": "P-3m1", "share_of_atoms": 0.75, "formation_energy_eV_per_atom": -0.575, "structure_is_by_analogy": true}, {"formula": "Co7Rh6", "space_group": "R-3m", "share_of_atoms": 0.232, "formation_energy_eV_per_atom": -0.029, "structure_is_from": "our own calculations"}, {"formula": "Rh", "share_of_atoms": 0.018}], "energy_above_that_mixture_meV_per_atom": 48}, "structure": {"cell": {"a": 4.224, "c": 5.935}, "sites": [["Co", "1a", 0, 0, 0], ["Rh", "4i", 0, 0.5, 0.2541], ["Zn", "1b", 0, 0, 0.5], ["Zn", "1c", 0.5, 0.5, 0], ["Ge", "1d", 0.5, 0.5, 0.5]], "relaxed_in": "r²SCAN", "before_relaxation": {"source": "a calculated one from the Open Quantum Materials Database", "space_group": "P4/mmm", "cell": {"a": 4.253, "c": 6.022}, "sites": [["Co", "1a", 0, 0, 0], ["Rh", "4i", 0, 0.5, 0.2539], ["Zn", "1b", 0, 0, 0.5], ["Zn", "1c", 0.5, 0.5, 0], ["Ge", "1d", 0.5, 0.5, 0.5]]}}, "notes_on_the_results": {"notes": ["The formation energy is relative to ferromagnetic fcc Co (lower in r²SCAN than its usual form), fcc Rh, hcp Zn and diamond Ge.", "Its electrons could fill whole bands, but these overlap the next by at least 1.73 eV."]}, "run_times": {"relaxation_and_ground_state": ["The learned potential PET-OMat, first guess at the structure, which DFT may not use (8 atoms): 7 s on 4 vCPUs (AMD EPYC).", "r²SCAN single point, 10 runs: from 7 s (8 atoms, 400 k-points, light settings) to 67 s (16 atoms, 200 k-points, spin-polarised, light settings) on 4 vCPUs, summing to 5.0 min.", "r²SCAN single point, 5 runs (spin-polarised): from 13 s (16 atoms, 250 k-points, light settings) to 43 s (32 atoms, 288 k-points) on 16 vCPUs (AMD EPYC), summing to 2.0 min.", "r²SCAN relaxation, 3 runs (spin-polarised): from 12 s (8 atoms, 392 k-points, 5 steps) to 96 s (32 atoms, 288 k-points, 4 steps) on 16 vCPUs (AMD EPYC), summing to 2.2 min.", "r²SCAN single point with band energies (8 atoms, 810 k-points, bands at 207 k-points, spin-polarised): 15 s on 16 vCPUs (AMD EPYC).", "Together these used 92 vCPU-minutes."]}}